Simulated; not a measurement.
{"formula": "Sr2Ag4ZnGa3", "space_group": "P-4m2", "property": "optical response and colour of a metal", "method": {"name": "r²SCAN", "program": "dft", "known_error": "In our tests on 21 metals, its reflectance near 633 nm missed the measured one by 4 percentage points in the median, but by 19 to 28 in copper, TiN and AuAl₂, and in an earlier test by 38 in VN."}, "notes": ["The spectrum is that of independent particles, without local fields or spin–orbit coupling. The free electrons' damping isn't calculated, but taken as 0.1 eV. The transitions between bands are smeared by 0.1 eV, and their lifetimes, which would smooth peaks and dips, are left out.", "A reflectance is a flat surface's at normal incidence, and the colour is that of its mirror reflection in daylight. They and ε are means over polarisations. The film is free-standing and has that mean ε, and the sunlight is AM1.5G. The sphere is far smaller than the wavelength, and a value for a range is a mean over photon energy.", "r²SCAN puts the filled d bands of Ag too high, so any transitions from them begin too low, in a true metal by some tenths of an eV.", "The lowest plasmon is taken as the first energy at which ε₁ rises through zero with an ε₂ under 2, or under 5 if that zero is sharp. The strongest peak of energy loss can lie far higher. Over 8 eV ε₁ often grazes zero, so the plasmon can be many eV wide, and another zero could have counted. Its energy hasn't been tested against measurement."], "structure": {"cell": {"a": 4.505, "c": 10.743}, "sites": [["Sr", "2g", 0, 0.5, 0.251], ["Ag", "1a", 0, 0, 0], ["Ag", "1b", 0.5, 0.5, 0], ["Ag", "2g", 0, 0.5, 0.6288], ["Zn", "1c", 0.5, 0.5, 0.5], ["Ga", "1d", 0, 0, 0.5], ["Ga", "2g", 0, 0.5, 0.8722]], "relaxed_in": "r²SCAN", "starting_structure": "a calculated one from the Alexandria database"}, "values": {"unscreened_plasma_energy_of_free_electrons_eV": 5.23, "least_unscreened_plasma_energy_over_polarisations_eV": 4.44, "polarisation_of_plasmon_and_onset": "across c", "lowest_plasmon_eV": 10.03, "interband_onset_eV": null, "reflectance_percent": {"450 nm": 68, "550 nm": 74, "633 nm": 75, "650 nm": 75}, "permittivity_at_633_nm": {"ε1": -16, "ε2": 13}, "interband_ε2": {"0.5 eV": 75, "0.75 eV": 44, "1 eV": 34, "1.25 eV": 25, "1.5 eV": 22, "2 eV": 12, "3 eV": 4.1, "5 eV": 4.3}, "plasmonic_quality_−ε1/ε2_at_633_nm": 1.2, "colour_CIELAB": {"L*": 89, "a*": -1, "b*": 4, "C*": 4}, "sunlight_absorbed_by_an_opaque_piece_percent": 26, "daylight_through_a_10_nm_film_percent": 34, "width_of_hyperbolic_range_eV": 0.0, "absorption_of_a_small_sphere_in_water_um2_per_um3": {"400 to 700 nm": 29, "700 to 1350 nm": 3.8}, "mean_interband_ε2_from_800_to_2500_nm": 36}, "ground_state": {"method": "r²SCAN", "program": "dft", "energy_above_hull_meV_per_atom": 57, "magnetic_order": "none"}, "notes_on_the_results": {"notes": ["The free electrons' plasma energy is 5.23 eV (5.6 across c and 4.4 along c). The plasmon is given for light polarised across c, where the crystal conducts best. With the transitions between bands, the lowest plasmon lies at 10.03 eV, where that polarisation's ε₁ rises through zero and ε₂, with the free electrons' part, is 1.3.", "Up to 8 eV, the mean ε₂ of the transitions between bands has a local peak of 5.0 at 4.4 eV. For light polarised across c, the ε₂ of the transitions between bands is already over 1 at 0.3 eV, the lowest energy that is looked at, so no onset is given. A clear window, in which it stays under 1 just above the plasmon, is looked for only where the plasmon lies under 5 eV.", "At 633 nm, depending on the polarisation, it reflects 73% across c and 78% along c, a contrast of 5 points.", "Between 0.5 and 5 eV, a small sphere of it in water absorbs with its most prominent peak at 3.20 eV, where its cross-section for each volume is 100 μm² per μm³ and ε is −2.8 + 2.2i for the polarisation that absorbs most. The sphere's plasmon needs ε₁ near −3.5 and a small ε₂.", "From 3.53 eV to 4.28 eV, ε₁ is negative for one polarisation and positive for another. But to count as hyperbolic it has to be larger in size than ε₂ in both, and no such range is 0.05 eV wide. Within that stretch it comes nearest at 3.76 eV, where ε is −1.2 + 4.2i across c and 1.1 + 4.3i along c."]}, "run_times": {"this_property": ["r²SCAN single point with independent-particle optics (10 atoms, 294 k-points, 147-point k-mesh for the optics, 150 bands, k·p interpolation between the k-points): 90 s on 4 vCPUs (AMD EPYC)."]}}